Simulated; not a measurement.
{"formula": "RbHgSnTe3", "space_group": "Cmcm", "property": "Mössbauer parameters", "of": {"nucleus": "119Sn"}, "method": {"name": "r²SCAN+rVV10", "program": "dft", "known_error": "In our tests its isomer shifts missed 27 measured ones by 0.12 mm/s on average, and its splittings were typically a quarter off, and too large for tin(II)."}, "notes": ["The parameters are for atoms at rest. Velocities are for the γ ray of 23.87 keV. The splitting has the sign of eQVzz, for the excited level's tabulated quadrupole moment Q of −132 mb (Stone, IAEA, INDC(NDS)-0833, 2021).", "The isomer shift is against CaSnO₃ or SnO₂, from the density at the nucleus by a straight line that is fitted to the measured shifts of 27 sites. How well it ranks similar crystals hasn't been tested.", "Spin–orbit coupling is left out, which can move the gradients at and beside Hg, Sn and Te. In our tests it moved some heavy elements' by next to nothing, and Bi's in Bi₂Se₃ by over half."], "structure": {"cell": {"a": 4.475, "b": 15.608, "c": 11.797}, "sites": [["Rb", "4c", 0, 0.2538, 0.25], ["Hg", "4c", 0, 0.5598, 0.25], ["Sn", "4a", 0, 0, 0], ["Te", "4c", 0, 0.9428, 0.25], ["Te", "8f", 0, 0.3655, 0.536]], "relaxed_in": "r²SCAN+rVV10", "starting_structure": "a calculated one from the Open Quantum Materials Database"}, "values": {"sites": {"Sn": {"isomer_shift_mm_per_s": 2.77, "quadrupole_splitting_mm_per_s": -0.35, "Vzz_1e21_V_per_m2": 4.24, "asymmetry": 0.11, "Vzz_axis": "at 27° to its shortest bond (to Te)"}}}, "ground_state": {"method": "r²SCAN+rVV10", "program": "dft", "energy_above_hull_meV_per_atom": 50, "magnetic_order": "none"}, "notes_on_the_results": {"notes": ["By Löwdin's projections, Sn's valence shell holds 1.68 s and 2.08 p electrons, of which the p orbital along the axis of Vzz holds 0.68 electrons, and the two across it 0.70 each on average. These counts move charge from anions to cations, so they compare only between sites with like neighbours, and to about 0.03 electron. In our tests an imbalance of under 0.2 electron followed the gradient poorly. In a few test crystals an s electron was worth about +3.6 mm/s of shift, and a p electron −0.4."]}, "run_times": {"this_property": ["r²SCAN+rVV10 single point with electric field gradients, 2 runs (12 atoms): 13 s (450 k-points) and 23 s (288 k-points) on 16 vCPUs.", "r²SCAN+rVV10 single point (12 atoms, 288 k-points): 16 s on 16 vCPUs (AMD EPYC).", "Together these used 14 vCPU-minutes."]}}